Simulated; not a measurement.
{"formula": "OsSb2", "space_group": "Pnnm", "property": "relaxed structure and ground state", "method": {"name": "r²SCAN0", "program": "dft", "in_general": "The crystal is relaxed with density functional theory in a plane-wave PAW code, using r²SCAN0, a hybrid of r²SCAN with a quarter of exact exchange, with spin. DFT starts from a learned potential's guess (PET-MAD or PET-OMat) where that lies near the starting structure, and from the starting structure too where the guess goes far. A few collinear magnetic orders are tried wherever a moment survives, and the relaxation keeps the starting symmetry unless such an order lowers it. All this is at 0 K, for perfectly ordered crystals, without zero-point energy, spin–orbit coupling, a Hubbard U or long-range dispersion forces. Here r²SCAN relaxes each crystal first and searches its magnetic orders. r²SCAN0 then relaxes it again on a coarser k-mesh, and its energy is corrected to the usual mesh by the change that r²SCAN shows between the two. In HSE06, where we tested it, that leaves an error of about 2 meV per atom in an insulator, and up to 20 in a metal. Where both functionals give a crystal no moments and a gap of over 0.15 eV, and r²SCAN shows that the coarser mesh displaces its structure, that is corrected in the same way."}, "values": {"volume_Å3_per_atom": 21.1, "density_g_per_cm3": 11.38, "formation_energy_eV_per_atom": -0.241, "band_gap_eV": 1.6, "least_direct_gap_eV": 2.24, "magnetic_order": "none"}, "structure": {"cell": {"a": 5.918, "b": 6.672, "c": 3.206}, "sites": [["Os", "2a", 0, 0, 0], ["Sb", "4g", 0.1814, 0.3597, 0]], "relaxed_in": "r²SCAN0", "starting_structure": "a measured one from the Crystallography Open Database", "before_relaxation": {"space_group": "Pnnm", "cell": {"a": 5.938, "b": 6.696, "c": 3.204}, "sites": [["Os", "2a", 0, 0, 0], ["Sb", "4g", 0.1804, 0.3589, 0]]}}, "measured": ["Measured at 298 K: a = 5.938 Å, b = 6.696 Å and c = 3.204 Å (Bugaris et al., Inorganic Chemistry, 2014; COD 4340967). The relaxed volume is 0.6% smaller. In the measured cell, the relaxed fractional coordinates put every atom within 0.01 Å of its measured place."], "notes_on_the_results": {"notes": ["Relaxed OsSb₂: space group Pnnm, 6 atoms in the primitive cell, 21.10 Å³ per atom, 11.38 g/cm³", "Neighbours: Os has 6 Sb (2 at 2.63 and 4 at 2.65 Å) and 2 Os at 3.21 Å. Sb has 3 Os (1 at 2.63 and 2 at 2.65 Å) and 3 Sb (1 at 2.85 and 2 at 3.21 Å).", "Formation energy: −0.241 eV per atom, from hcp Os (space group P6_3/mmc) and rhombohedral Sb (space group R-3m).", "Magnetism: no moments. No lower state with moments came from a search in r²SCAN, or from a start with high spins in r²SCAN0.", "r²SCAN had relaxed the crystal to 21.68 Å³ per atom.", "Band gap (r²SCAN0): 1.60 eV, indirect, from the zone-boundary point k = (0.5, 0.5, 0.5) to a point near k = (0, 0, 0.25). The least direct gap is 2.24 eV, at a point near k = (0, 0.23, 0.26). On this structure r²SCAN's gap is 0.50 eV, and its least direct gap is 0.98 eV. Here k is in the reciprocal axes of the conventional cell."]}, "run_times": {"this_calculation": ["r²SCAN single point, 5 runs (6 atoms): from 6 s (72 k-points) to 13 s (384 k-points) on 4 vCPUs (Intel Xeon), summing to 47 s.", "r²SCAN relaxation (6 atoms, 144 k-points, 8 steps): 9 s on 4 vCPUs (Intel Xeon).", "r²SCAN0 single point, 3 runs (6 atoms): from 10 s (108 k-points) to 16 s (72 k-points, spin-polarised) on 16 vCPUs (AMD EPYC), summing to 41 s.", "r²SCAN0 single point (6 atoms, 72 k-points, spin-polarised): 37 s on 16 vCPUs (AMD EPYC).", "r²SCAN0 relaxation (6 atoms, 72 k-points, 6 steps): 41 s on 16 vCPUs (Intel Xeon).", "r²SCAN single point with band energies, 3 runs (6 atoms, 168 k-points): from 8 s (bands at 10 k-points) to 15 s (bands at 166 k-points) on 4 vCPUs (Intel Xeon), summing to 32 s.", "r²SCAN0 single point with band energies (6 atoms, 108 k-points, bands at 8 k-points): 18 s on 16 vCPUs (AMD EPYC).", "Together these used 42 vCPU-minutes."]}}